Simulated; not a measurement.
{"formula": "CuAuBr4", "space_group": "C2/c", "property": "band gap", "method": {"name": "HSE06, without phonons or spin–orbit coupling, but for the values that name the coupling", "program": "dft", "known_error": "In our one test on a compound with trivalent Cu, Ag or Au, the mixed-valent AgO, HSE06's gap was a few tenths of an eV narrower than the measured one, though it often overstates other metals' gaps between d levels."}, "notes": ["If this gap lies between the filled and the empty d levels of Au and Cu, HSE06 may overstate it, since in pyrite it sets such levels over 1 eV farther apart than GW does (Zhang and Jiang, 2021, Front. Chem. 9, 747972).", "HSE06's band edges were sought on its k-mesh, at points where the ground state's bands lie at or near their edges, and where its own levels pointed to a narrower gap. So a place that symmetry doesn't fix is usually taken from those bands, and is only rough.", "The change that spin–orbit coupling makes to the gap is from HSE06 made self-consistent with it.", "Coordinates of k are in the reciprocal axes of the conventional cell.", "The remaining notes are on the crystal's structure and ground state.", "r²SCAN binds monovalent Cu in halides too weakly against divalent Cu and the metal, by 0.3 to 0.5 eV for each Cu atom in our tests against measurement. So it makes the real CuCl, CuBr and CuI unstable, and halides with less Cu too stable."], "structure": {"cell": {"a": 12.936, "b": 4.172, "c": 12.971, "beta": 109.7}, "sites": [["Cu", "4e", 0, 0.4366, 0.25], ["Au", "4a", 0, 0, 0], ["Br", "8f", 0.1171, 0.3377, 0.6546], ["Br", "8f", 0.125, 0.1194, 0.3967]], "relaxed_in": "r²SCAN+rVV10", "starting_structure": "a calculated one, made by putting other elements into a structure from the Materials Project or the Crystallography Open Database and relaxing it with the learned potential PET-OMat"}, "values": {"band_gap_eV": 0.78, "gap_type": "indirect", "valence_top_at": "near k = (0.04, 0.24, −0.03)", "conduction_bottom_at": "zone-boundary point k = (1, 0, 0)", "least_direct_gap_eV": 0.9, "least_direct_gap_at": "zone-boundary point k = (1, 0, 0)", "band_gap_with_spin_orbit_eV": 0.82, "least_direct_gap_with_spin_orbit_eV": 0.91}, "ground_state": {"method": "r²SCAN+rVV10", "program": "dft", "energy_above_hull_meV_per_atom": 28, "band_gap_eV": 0.09, "band_gap_with_spin_orbit_eV": 0.11, "magnetic_order": "none"}, "notes_on_the_results": {"notes": ["The coupling changes the ground state's gap by at most a third, and on average narrows its direct gaps by under a third of the least one, so the bands are taken not to be inverted by it.", "In hindsight, the test on AgO probably shows no error of HSE06's.", "The remaining notes are on the crystal's structure and ground state.", "Another structure of this formula, one from Alexandria in space group C2/c too but with its atoms arranged differently, lies 13 meV per atom below the crystal."]}, "run_times": {"this_property": ["HSE06 single point with band energies, 6 runs (12 atoms): from 11 s (15 k-points, bands at 5 k-points) to 33 s (36 k-points, bands at 5 k-points) on 16 vCPUs, summing to 2.4 min.", "HSE06 single point, 3 runs (12 atoms): from 13 s (36 k-points) to 15 s (15 k-points) on 16 vCPUs, summing to 43 s.", "HSE06+SOC single point with band energies, 2 runs (12 atoms, 36 k-points): 2.4 min (bands at 5 k-points) and 2.4 min (bands at 1 k-point) on 32 vCPUs (Intel Xeon).", "Together these used 3.4 vCPU-hours."]}}